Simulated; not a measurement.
{"formula": "NbCuGa", "space_group": "P2_1/m", "property": "Bader charges", "method": {"name": "r²SCAN, with Bader's analysis of the density", "program": "our DFT code", "known_error": "In our tests on over 100 crystals, our DFT code's and VASP's mean charges of an element differed by 0.01 e in the median, and by about 0.3 e at most, in perchlorates, where our DFT code's match a calculation with all the electrons."}, "notes": ["A Bader charge is not an oxidation state: in a salt it's usually smaller, and in an alloy it also counts how the atoms share the space.", "Our own script averages the atoms' charges, and gives any maximum of the density on a bond between two like atoms of a non-metal or metalloid to those atoms.", "Electrons between the atoms, as in an electride, count as an atom's unless the density has a maximum there."], "caution": "The crystal's structure or ground state is in some doubt; see the notes after the results.", "structure": {"cell": {"a": 3.094, "b": 4.015, "c": 7.198, "beta": 92.45}, "sites": [["Nb", "2e", 0.2066, 0.25, 0.1175], ["Cu", "2e", 0.7483, 0.25, 0.4623], ["Ga", "2e", 0.2799, 0.25, 0.7382]], "relaxed_in": "r²SCAN", "starting_structure": "a calculated one from the Alexandria database"}, "values": {"mean_charges_e": {"Nb": 0.66, "Cu": -0.21, "Ga": -0.45}, "mean_basin_volumes_Å3": {"Nb": 16.3, "Cu": 13.0, "Ga": 15.4}}, "ground_state": {"method": "r²SCAN", "program": "our DFT code", "energy_above_hull_meV_per_atom": 101, "magnetic_order": "none"}, "notes_on_the_results": {"notes": ["The remaining notes are on the crystal's structure and ground state.", "Started from a learned potential's guess instead, DFT relaxes the crystal into another form, with space group P4/nmm and 14.86 Å³ per atom, which is 26 meV per atom lower.", "The crystal lies 101 meV per atom above another structure of this formula, one from our own calculations in space group Cmcm."]}, "run_times": {"this_property": ["Our DFT code, r²SCAN single point with Bader charges (6 atoms, 960 k-points): 68 s on 4 vCPUs (Intel Xeon)."]}}